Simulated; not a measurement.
{"formula": "Ag2GaAlS4", "space_group": "I-4", "property": "point defect", "of": {"defect": "Mg on Al's site"}, "method": {"name": "r²SCAN supercell at one k-point, searched from several starting structures in PBEsol, corrected for its size, and set against HSE06's band edges", "program": "VASP 6.6.1, with our DFT code for the band edges and the permittivity, and pydefect 0.10.1 for the correction", "known_error": "Twenty-four acceptors' levels were 0.26 eV from measured ones on average, and mostly too deep; formation energies were 0.5 eV off for Schottky and Frenkel pairs, nearly all in halides, and a like calculation of neutral oxygen vacancies was 0.8 eV off."}, "notes": ["Charges from +1 to −1 were calculated, in a supercell of 48 atoms whose images lie 10.5 Å apart. There, at one mean-value k-point, away from Γ, VASP relaxed seven defect structures with PBEsol, and then, with r²SCAN, the best at each charge that the defect held. A relaxation stops, often at its first step in the second functional, once it is predicted to gain under 4 meV more in the first or 8 meV in the second, and that gain is counted. One that runs out of steps may have up to 50 meV left. The size correction (after Kumagai and Oba) uses a static permittivity of 8.2 to 8.3 by axis.", "The remaining notes are on the crystal's structure and ground state.", "r²SCAN puts Cu's and Ag's filled d levels too high, so such a compound's gap is typically 0.6 to 1.1 eV too narrow, and can close."], "caution": "Some of these results are doubtful; see the notes after them.", "values": {"host_band_gap_eV": 2.71, "stable_charges": [0, -1], "further_charges_may_be_stable": true, "transition_levels": [{"charges": "0/-1", "above_valence_band_eV": null, "below_conduction_band_eV": null}], "formation_energy_with_fermi_level_at_valence_band_top_eV": {"0": null, "-1": 1.53}, "formation_energy_with_fermi_level_in_mid_gap_eV": 0.17, "growth_for_these_energies": {"favours_the_defect": "most", "chemical_potentials_from_elements_at_0_K_eV": {"Mg": -3.32, "Al": -3.41}, "in_equilibrium_with": ["solid AgGaS₂ from the Materials Project", "solid AgS₂ (structure by analogy)", "solid Ag₂S from the Materials Project", "solid MgS from the Materials Project"]}, "unpaired_electrons": {"0": 1, "-1": 0}}, "structure": {"cell": {"a": 5.745, "c": 10.36}, "sites": [["Ag", "2a", 0, 0, 0], ["Ag", "2c", 0, 0.5, 0.25], ["Ga", "2b", 0, 0, 0.5], ["Al", "2d", 0, 0.5, 0.75], ["S", "8g", 0.2078, 0.2514, 0.6262]], "relaxed_in": "r²SCAN", "starting_structure": "a calculated one from the Open Quantum Materials Database"}, "ground_state": {"method": "r²SCAN", "program": "our DFT code", "energy_above_hull_meV_per_atom": 1, "magnetic_order": "none"}, "notes_on_the_results": {"notes": ["Aligned by the mean electrostatic potential, HSE06's valence-band top lies 0.52 eV below r²SCAN's, and its conduction-band bottom 0.17 eV above r²SCAN's, whose gap is 2.02 eV with the supercell's settings. Unless it is said below, a deep level stays put while those edges move, so its depth changes by that edge's shift.", "It isn't clear whether one of its orbitals shifts with a band edge from r²SCAN to HSE06, which leaves its acceptor level (between 0.22 and 0.73 eV above the valence-band top) unsettled.", "At a charge of −1, it has 4 S at 2.39 Å, where Al had 4 S at 2.26 Å. At a charge of 0, with one unpaired electron, it has 4 S at 2.41 Å, where Al had 4 S at 2.26 Å.", "These energies put the crystal 1 meV per atom above its competing phases of other formulas, which is within the functional's error, so it is taken as level with them, which narrows the chemical potentials' range or fixes them.", "At a charge of 0 the defect can capture an electron from the conduction-band bottom, which frees 1.97 eV. Its luminescence isn't settled, since its level (0/−1) turns on whether one of its orbitals moves with a band edge, which is in doubt, so these numbers are only for information. The atoms then move, by 1.3 amu^½ Å in mass-weighted distance, and give 0.11 eV to phonons, so the emission peaks at 1.86 eV. Of that relaxation, 0.09 eV is the correction for the cell's size, mostly for the ions' polarisation beyond it. The motion and its forces are only those within the cell. They relax too little within the cell for the phonons' energy to be told from noise, but by a classical estimate the band is 0.18 eV wide at half its height at 300 K. As it came, that energy is 35 meV, for a Huang–Rhys factor of 3.2, which is only for information. The two states' parabolas cross 7.7 eV up, which is the classical barrier to capture without light. Any error in HSE06's gap passes into these energies.", "These further numbers aren't settled. At a charge of 0 the search for a trapped hole found one that is bound by 0.64 eV, but only 20% of it lies on its leading atom. The distortion that traps the hole costs 0.17 eV, so that its light would peak at 1.89 eV.", "These numbers aren't settled, and are only for information. With the Fermi level at the valence-band top, the formation energy came out at 1.48 eV at a charge of +1 and 0.79 eV at 0. Counted from the valence-band top, the runs put the level (0/−1) at 0.73 eV.", "With the Fermi level less than 1.18 eV below the conduction-band bottom its energy is below zero, so it would form until it had pushed the Fermi level back.", "Only the nearest neighbours are listed, so longer bonds may be left out. HSE06 often makes so wide a gap too narrow, by a few tenths of an eV or, in the widest, by over 2 eV, so levels may lie further from one edge or both than is given, and one just inside the true gap may be missed. The edges' error also passes into the formation energies of charged states, and of those with a shallow or localised carrier."]}, "run_times": {"this_property": ["Our DFT code, r²SCAN single point (8 atoms, 4×4×4 k-mesh): 5 s on 4 vCPUs (Intel Xeon 6975P-C).", "Our DFT code, HSE06 single point with band energies (8 atoms, 4×4×4 k-mesh, bands at 2 k-points): 46 s on 16 vCPUs (AMD EPYC).", "Our DFT code, r²SCAN single point with band energies (8 atoms, 5×5×5 k-mesh, bands at 4 k-points): 10 s on 4 vCPUs (AMD EPYC).", "Our DFT code, r²SCAN DFPT Γ-point phonons, permittivity and Born charges with their ground state (8 atoms, 5×5×5 k-mesh, further k-points of its own for the field's response): 37 s on 16 vCPUs (AMD EPYC).", "pydefect, finite-size charge corrections, 15 runs: 2 s each on 4 vCPUs, summing to 30 s.", "Its runs, timed or not, include those on the perfect crystal, and any on an element, but not those behind its hull of competing phases."]}}